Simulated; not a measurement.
{"material": "amorphous SiO₂/largely crystalline HfO₂ with an oxide layer of 75% Lu and 25% Be", "family": "dipole layers between amorphous silica and largely crystalline hafnia", "design": {"dopant": "Lu", "codopant": "Be", "share": 25}, "added_cations_1e14_per_cm2": {"Be": 1.81, "Lu": 5.44}, "method": "Learned potentials made this structure. NEP89 quenched the two films, and PET-MAD relaxed them, and then, with every mass set to 25 u, melted the middle of the stack at 5000 K, held it at 3200 K for 4.5 ps, cooled it to 1400 K in 9 ps and then to 100 K, and relaxed it. r²SCAN at 500 eV (PAW, Γ point, dipole correction) then relaxed it for up to 12 steps, towards 0.12 eV/Å. Atoms tagged 0 stayed where the potentials put them, and those tagged 2 moved as one body. The undoped stacks' and crystalline oxides' values were calculated beforehand in the DFT code, with the same PAW files. A threshold shift is the vacuum step of a blank, which is the same stack with a layer of HfO₂, less this stack's.", "check_against_measurements": "This method missed its check: for six elements, differences between mean shifts were 0.32 V off, where 0.25 was allowed and predicting no change gives 0.44. That supports a large change's direction, and not its size. The other quantities are unchecked. No measured shift was compared for Be. No measured shift was compared for Lu.", "limits": "There is no silicon channel, gate metal or fixed charge, and the layer was put at the interface by hand. The potentials have no explicit long-range electrostatics. PET-MAD's energies favour large dipoles more than r²SCAN's do, so it probably exaggerates differences between layers. The slab's free faces can set its gap. The melt's height is fixed by an assumed volume for each oxide, which the added thickness mostly repeats.", "note": "This is one small glass. Its step scatters from glass to glass by 0.6 to 1.2 V, depending on the layer, so only the mean of many is a prediction. A state's shares are as the DFT code divides it among the atoms, and another division would give other shares.", "zero_of_the_shifts": "The blank only adds HfO₂ to HfO₂, which should shift nothing, yet its vacuum step lies 0.26 ± 0.05 V from that of the stack with no layer, for an unknown cause. So the zero of these shifts is unsure by about that much, and those from the blank were mostly more negative than the measured ones. This layer's mean shift is negative from the blank and positive from the stack with no layer, so the calculation doesn't show which way it moves a threshold.", "threshold_shift_of_all_cells_V": {"mean": -0.246, "standard_error": 0.077, "cells": 128, "mean_from_the_stack_with_no_layer": 0.019}, "r2SCAN": {"vacuum_step_hafnia_less_silica_eV": -0.826, "slab_gap_eV": 4.246, "highest_filled_state_shares": {"O": 0.9, "Si": 0.0, "Hf": 0.02, "Lu": 0.08, "Be": 0.0}, "lowest_empty_state_shares": {"O": 0.4, "Si": 0.0, "Hf": 0.6, "Lu": 0.0, "Be": 0.0}, "threshold_shift_V": -0.734, "largest_force_left_eV_per_angstrom": 0.111, "dopants": {"Be": {"effective_coordination_number": 3.41, "oxygen_bond_angstrom": 1.602, "share_of_its_oxygens_on_Si": 0.29, "share_of_its_oxygens_on_Hf": 0.57}, "Lu": {"effective_coordination_number": 5.03, "oxygen_bond_angstrom": 2.196, "share_of_its_oxygens_on_Si": 0.26, "share_of_its_oxygens_on_Hf": 0.7}}, "Si_O_Si_bridges": 43, "oxygens_on_one_Si": 9, "O_O_bonds": 0}, "structure_from_the_learned_potentials": {"cell_angstrom": [10.5, 10.5, 29.0], "elements": "O O Si O O O O Si Si O O Si O O O Si O O Si Si Si O O Si O O O Si O O Si Si O O O O O Si Si O O O Si Si O O Si O O Si O O O O O O O O O Si O Si Si O O O O Si Si O O Si O Hf O Hf O Hf Hf O O Hf Hf O O O O Hf O O O O O O O Hf O Hf O Hf O Hf O O Hf O O Hf O O O Hf O Hf O O O O O Hf O O O Hf O O O O Hf Hf O Hf Hf Hf O O O Hf O O O O O Hf O Lu O O Be Lu O O O Be O O Lu Lu Lu Lu O O O", "tags": "0111010001010011100100100000110011000100101011101110101000011010111101111122111211212222112221121111121221112222222211111211121212211212222112221111111111111111111", "positions_angstrom": [[2.293, 9.936, 7.396], [6.68, 0.402, 10.915], [4.596, 7.835, 11.822], [3.225, 4.932, 11.33], [10.026, 10.475, 7.601], [7.637, 5.204, 13.354], [7.614, 9.796, 6.292], [3.198, 8.731, 6.801], [0.568, 2.601, 8.869], [0.136, 2.249, 16.635], [9.346, 1.275, 5.504], [3.619, 10.045, 11.321], [1.461, 1.271, 8.876], [9.196, 4.045, 5.635], [3.327, 2.858, 13.239], [6.957, 6.636, 9.827], [5.914, 1.117, 13.464], [6.15, 9.936, 8.448], [1.002, 10.329, 8.295], [7.16, 4.426, 12.046], [3.392, 6.002, 7.678], [3.493, 7.612, 7.954], [8.254, 7.693, 9.637], [0.441, 7.893, 6.001], [5.853, 1.203, 6.486], [0.282, 7.858, 7.643], [1.754, 5.787, 7.744], [6.083, 5.442, 6.943], [7.701, 9.647, 13.014], [4.244, 0.211, 10.008], [0.398, 6.431, 8.453], [9.341, 2.633, 6.425], [7.373, 5.331, 10.675], [3.869, 2.804, 10.565], [2.081, 8.043, 5.729], [0.166, 2.857, 7.327], [4.703, 9.292, 6.32], [3.065, 4.076, 9.912], [6.062, 10.117, 6.831], [10.09, 9.16, 5.42], [2.947, 6.122, 15.338], [6.029, 2.026, 8.947], [3.002, 7.527, 14.488], [9.2, 10.286, 6.196], [0.393, 9.398, 9.586], [1.547, 3.764, 9.456], [9.285, 9.885, 12.47], [9.614, 5.577, 7.857], [9.33, 0.755, 11.689], [4.042, 3.608, 12.022], [9.787, 2.542, 9.846], [6.267, 6.156, 8.386], [4.123, 7.265, 13.273], [4.55, 5.86, 6.476], [2.721, 0.358, 12.286], [10.116, 6.56, 5.489], [7.469, 5.895, 6.17], [5.995, 3.833, 6.947], [8.076, 2.392, 7.404], [5.777, 0.558, 9.579], [3.283, 8.458, 11.065], [9.087, 5.544, 6.281], [9.45, 2.388, 11.434], [3.85, 4.76, 8.647], [9.621, 8.571, 11.636], [1.403, 7.72, 14.158], [5.743, 7.282, 10.838], [9.833, 8.205, 10.096], [6.465, 2.39, 7.429], [7.997, 3.054, 11.748], [0.217, 6.809, 9.987], [6.395, 0.017, 12.468], [6.525, 4.573, 19.921], [10.023, 3.434, 18.049], [4.763, 0.572, 21.571], [8.255, 1.834, 23.15], [9.68, 7.095, 18.922], [1.144, 5.938, 19.443], [1.192, 9.71, 15.201], [6.501, 2.985, 23.578], [5.481, 1.696, 17.44], [8.105, 0.479, 19.419], [10.001, 4.42, 22.047], [10.054, 10.008, 19.856], [4.762, 5.822, 21.565], [10.008, 0.544, 23.524], [1.252, 0.577, 21.566], [4.757, 7.082, 23.147], [1.62, 7.807, 19.216], [9.349, 7.152, 15.69], [10.011, 8.235, 23.577], [8.258, 8.55, 21.763], [4.76, 8.549, 21.758], [6.466, 9.883, 19.888], [6.684, 9.86, 15.869], [4.756, 1.834, 23.15], [10.147, 4.639, 15.138], [4.827, 5.824, 19.425], [4.899, 4.459, 17.991], [6.55, 3.238, 18.112], [10.102, 9.753, 13.848], [1.253, 1.835, 23.148], [1.149, 8.045, 16.764], [1.252, 3.301, 21.757], [1.254, 7.085, 23.143], [3.076, 9.857, 19.905], [8.264, 9.365, 18.064], [0.661, 6.251, 15.748], [6.512, 0.544, 23.521], [4.755, 3.296, 21.755], [3.004, 5.792, 23.509], [10.008, 9.672, 22.05], [8.251, 5.828, 21.566], [3.004, 4.415, 22.044], [8.252, 3.3, 21.759], [1.247, 5.825, 21.563], [3.19, 1.939, 19.364], [2.941, 5.105, 19.883], [6.565, 7.029, 19.181], [10.255, 8.881, 18.164], [4.6, 9.793, 17.875], [3.005, 8.232, 23.575], [1.52, 10.277, 17.811], [4.829, 0.757, 19.282], [4.189, 7.068, 17.906], [6.506, 5.792, 23.523], [6.454, 3.8, 15.955], [6.505, 8.234, 23.58], [2.917, 8.736, 17.98], [6.511, 9.667, 22.052], [8.263, 0.577, 21.568], [1.562, 0.911, 19.512], [8.182, 5.911, 19.469], [6.504, 4.419, 22.049], [8.374, 1.827, 17.771], [10.003, 2.986, 23.577], [3.005, 0.543, 23.517], [8.257, 7.082, 23.151], [3.004, 2.984, 23.575], [3.218, 8.882, 15.4], [0.001, 2.144, 19.42], [1.257, 8.552, 21.753], [10.002, 5.793, 23.519], [3.008, 9.668, 22.05], [1.662, 1.04, 14.541], [10.468, 2.594, 14.494], [0.821, 5.132, 17.566], [8.65, 1.55, 15.097], [2.618, 1.483, 13.346], [8.438, 9.085, 15.215], [6.467, 6.778, 16.088], [9.996, 4.707, 19.922], [6.589, 1.903, 19.685], [9.366, 1.246, 16.5], [5.079, 9.451, 12.231], [5.579, 4.038, 12.281], [8.004, 5.335, 15.38], [6.25, 8.508, 17.557], [4.882, 5.436, 16.162], [6.511, 1.457, 15.467], [0.062, 2.904, 12.436], [8.274, 4.591, 17.852], [9.975, 10.106, 16.365]]}, "structure_after_r2SCAN": {"cell_angstrom": [10.5, 10.5, 29.0], "elements": "O O Si O O O O Si Si O O Si O O O Si O O Si Si Si O O Si O O O Si O O Si Si O O O O O Si Si O O O Si Si O O Si O O Si O O O O O O O O O Si O Si Si O O O O Si Si O O Si O Hf O Hf O Hf Hf O O Hf Hf O O O O Hf O O O O O O O Hf O Hf O Hf O Hf O O Hf O O Hf O O O Hf O Hf O O O O O Hf O O O Hf O O O O Hf Hf O Hf Hf Hf O O O Hf O O O O O Hf O Lu O O Be Lu O O O Be O O Lu Lu Lu Lu O O O", "tags": "0111010001010011100100100000110011000100101011101110101000011010111101111122111211212222112221121111121221112222222211111211121212211212222112221111111111111111111", "positions_angstrom": [[2.293, 9.936, 7.396], [6.798, 0.429, 10.881], [4.822, 7.89, 11.799], [3.269, 4.97, 11.309], [10.026, 10.475, 7.601], [7.804, 5.339, 13.257], [7.614, 9.796, 6.292], [3.198, 8.731, 6.801], [0.568, 2.601, 8.869], [0.513, 2.51, 16.494], [9.346, 1.275, 5.504], [3.755, 10.059, 11.36], [1.461, 1.271, 8.876], [9.196, 4.045, 5.635], [3.491, 2.947, 13.203], [7.064, 6.655, 9.76], [6.076, 1.248, 13.415], [6.15, 9.936, 8.448], [1.002, 10.329, 8.295], [7.293, 4.515, 11.991], [3.392, 6.002, 7.678], [3.493, 7.612, 7.954], [8.328, 7.725, 9.519], [0.441, 7.893, 6.001], [5.853, 1.203, 6.486], [0.282, 7.858, 7.643], [1.754, 5.787, 7.744], [6.083, 5.442, 6.943], [7.848, 9.767, 13.029], [4.314, 0.247, 10.038], [0.398, 6.431, 8.453], [9.341, 2.633, 6.425], [7.521, 5.356, 10.588], [3.949, 2.851, 10.55], [2.081, 8.043, 5.729], [0.166, 2.857, 7.327], [4.703, 9.292, 6.32], [3.076, 4.083, 9.916], [6.062, 10.117, 6.831], [10.09, 9.16, 5.42], [3.287, 6.344, 15.341], [6.029, 2.026, 8.947], [3.32, 7.689, 14.405], [9.2, 10.286, 6.196], [0.439, 9.397, 9.577], [1.565, 3.746, 9.465], [9.405, 9.947, 12.418], [9.614, 5.577, 7.857], [9.44, 0.806, 11.619], [4.171, 3.699, 11.972], [9.754, 2.578, 9.786], [6.267, 6.156, 8.386], [4.457, 7.275, 13.248], [4.55, 5.86, 6.476], [2.86, 0.366, 12.328], [10.116, 6.56, 5.489], [7.469, 5.895, 6.17], [5.995, 3.833, 6.947], [8.076, 2.392, 7.404], [5.839, 0.564, 9.585], [3.46, 8.468, 11.103], [9.087, 5.544, 6.281], [9.514, 2.438, 11.391], [3.85, 4.76, 8.647], [9.602, 8.6, 11.585], [1.737, 7.833, 14.012], [5.923, 7.346, 10.788], [9.868, 8.217, 10.064], [6.465, 2.39, 7.429], [8.075, 3.102, 11.758], [0.244, 6.815, 9.986], [6.547, 0.11, 12.457], [6.952, 4.852, 19.772], [10.414, 3.673, 17.921], [5.193, 0.866, 21.418], [8.685, 2.128, 22.997], [10.132, 7.351, 18.812], [1.572, 6.19, 19.306], [1.466, 9.847, 15.007], [6.931, 3.279, 23.426], [5.849, 2.022, 17.316], [8.522, 0.756, 19.267], [10.431, 4.714, 21.895], [10.468, 10.276, 19.718], [5.192, 6.116, 21.413], [10.438, 0.837, 23.372], [1.681, 0.871, 21.414], [5.187, 7.375, 22.995], [2.065, 8.046, 19.057], [9.741, 7.356, 15.65], [10.44, 8.529, 23.424], [8.688, 8.844, 21.611], [5.189, 8.843, 21.606], [6.869, 10.162, 19.705], [7.044, 10.192, 15.861], [5.185, 2.128, 22.998], [10.519, 4.898, 14.943], [5.259, 6.123, 19.289], [5.338, 4.788, 17.844], [6.96, 3.534, 17.987], [10.317, 9.806, 13.726], [1.682, 2.129, 22.996], [1.525, 8.307, 16.609], [1.682, 3.595, 21.605], [1.684, 7.379, 22.991], [3.484, 10.143, 19.761], [8.683, 9.601, 17.932], [1.036, 6.45, 15.661], [6.941, 0.838, 23.369], [5.184, 3.59, 21.603], [3.434, 6.086, 23.357], [10.437, 9.966, 21.898], [8.68, 6.121, 21.414], [3.433, 4.709, 21.892], [8.682, 3.594, 21.607], [1.676, 6.119, 21.411], [3.577, 2.232, 19.222], [3.378, 5.378, 19.731], [7.007, 7.307, 19.088], [10.664, 9.139, 18.036], [4.96, 10.124, 17.726], [3.435, 8.526, 23.423], [1.891, 10.534, 17.694], [5.217, 1.073, 19.138], [4.657, 7.399, 17.778], [6.935, 6.086, 23.37], [6.853, 4.094, 15.834], [6.935, 8.528, 23.428], [3.306, 9.038, 17.83], [6.94, 9.961, 21.9], [8.693, 0.871, 21.416], [1.963, 1.182, 19.37], [8.619, 6.181, 19.323], [6.933, 4.713, 21.897], [8.768, 2.082, 17.623], [10.432, 3.28, 23.424], [3.435, 0.837, 23.365], [8.686, 7.376, 22.999], [3.434, 3.278, 23.422], [3.543, 9.099, 15.201], [0.378, 2.392, 19.299], [1.687, 8.846, 21.601], [10.431, 6.087, 23.367], [3.438, 9.962, 21.898], [1.887, 1.208, 14.478], [10.838, 2.841, 14.356], [1.217, 5.35, 17.442], [9.019, 1.828, 14.958], [2.855, 1.556, 13.317], [8.719, 9.236, 15.234], [6.942, 7.13, 15.959], [10.412, 4.963, 19.777], [7.006, 2.186, 19.545], [9.75, 1.495, 16.349], [5.243, 9.518, 12.236], [5.695, 4.184, 12.201], [8.403, 5.572, 15.247], [6.614, 8.829, 17.545], [5.324, 5.794, 16.034], [6.869, 1.741, 15.351], [0.198, 2.991, 12.276], [8.69, 4.868, 17.692], [10.338, 10.348, 16.217]]}, "run_times": ["melt and quench of 2 cells with the learned potential PET-MAD, 64 runs (163 atoms): 2,660 to 5,688 s each on 4 vCPUs (AMD EPYC, Intel Xeon).", "r²SCAN relaxation, 128 runs (163 atoms): 134 to 571 s each on 16 vCPUs (AMD EPYC, Intel Xeon).", "HSE06 single point, 4 runs (163 atoms): 427 to 854 s each on 16 vCPUs (AMD EPYC, Intel Xeon)."]}